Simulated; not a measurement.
{"formula": "Sr(SeH)Br", "space_group": "C2/m", "property": "relaxed structure and formation energy", "method": {"name": "r²SCAN+rVV10", "program": "dft", "known_error": "On layered crystals in our tests, it missed measured formation enthalpies by 0.08 eV per atom and volumes by 1.9% on average. Its competing phases and elements may have used any of our builds. Put on one zero, their energies agreed within 0.13 meV per atom in nine of ten, but about one magnetic run in fifty ended in another state."}, "notes": ["The hull is built from a list of measured and predicted phases of these elements, in the same method. Most of those were relaxed by a learned potential and then loosely by DFT, which in a few left the potential's cell as it was.", "The formation energy leaves out zero-point energy, which matters with so much hydrogen.", "Our list of phases has no other structure of this formula, so none was compared.", "The gap in r²SCAN+rVV10 is typically 20 to 30% too narrow, by our tests."], "values": {"formation_energy_eV_per_atom": -1.443, "energy_above_hull_meV_per_atom": 67, "cohesive_energy_eV_per_atom": 3.56, "band_gap_eV": 3.75, "gap_is_direct": false, "least_direct_gap_eV": 3.78, "density_g_per_cm3": 3.52, "volume_Å3_per_atom": 29.17, "magnetic_order": "none", "dimensions_of_bonding": 2, "is_polar": false, "nearest_neighbours_Å": {"H–Se": 1.46, "Sr–Br": 3.05}, "neighbours": {"Sr": "3 Br (1 at 3.05 and 2 at 3.13 Å) and 3 Se (2 at 3.07 and 1 at 3.13 Å) [SrBr₃Se₃ octahedron, angles 75 to 109°]", "H": "1 Se at 1.46 Å, facing 1 Se at 3.02 Å (Se–H···Se 127°)", "Se": "1 H at 1.46 Å and 3 Sr (2 at 3.07 and 1 at 3.13 Å)", "Br": "3 Sr (1 at 3.05 and 2 at 3.13 Å)"}, "lowest_mixture_of_other_formulas": [{"formula": "SrBr2", "space_group": "P4/n", "share_of_atoms": 0.375, "formation_energy_eV_per_atom": -2.424, "structure_is_from": "the Materials Project"}, {"formula": "H2Se", "space_group": "Pbcm", "share_of_atoms": 0.375, "formation_energy_eV_per_atom": -0.012, "structure_is_by_analogy": true}, {"formula": "SrSe", "space_group": "Fm-3m", "share_of_atoms": 0.25, "formation_energy_eV_per_atom": -2.388, "structure_is_from": "the Materials Project"}], "energy_above_that_mixture_meV_per_atom": 67}, "structure": {"cell": {"a": 12.453, "b": 4.657, "c": 8.247, "beta": 102.64}, "sites": [["Sr", "4i", 0.2307, 0, 0.2333], ["H", "4i", 0.485, 0, 0.641], ["Se", "4i", 0.3649, 0, 0.601], ["Br", "4i", 0.1268, 0, 0.8619]], "relaxed_in": "r²SCAN+rVV10", "before_relaxation": {"source": "a calculated one, made by putting other elements into a structure from the Materials Project or the Crystallography Open Database and relaxing it with the learned potential PET-OMat", "space_group": "C2/m", "cell": {"a": 13.461, "b": 4.715, "c": 8.377, "beta": 100.81}, "sites": [["Sr", "4i", 0.2392, 0, 0.236], ["H", "4i", 0.4672, 0, 0.6395], ["Se", "4i", 0.3555, 0, 0.6008], ["Br", "4i", 0.1353, 0, 0.8741]]}}, "notes_on_the_results": {"notes": ["DFT reaches this structure both by itself and after a learned potential has taken the relaxation's first steps. No distortion of lower symmetry was looked for, except any that an order of spins or orbitals brings, so the crystal may be unstable against one.", "Through its 3 Se and 3 Br, Sr shares edges with 6 Sr.", "The strongest bonds, judged by their lengths, form layers, and the shortest contact between those is H–H at 2.43 Å.", "The formation energy is relative to fcc Sr (ferromagnetic in r²SCAN+rVV10, unlike the real metal; the moments lower that metal by about 8 meV per Sr atom), H₂ molecules, trigonal Se and solid Br₂.", "No moments survive from a start with parallel spins.", "The band gap is indirect, from the zone-boundary point k = (1, 0, 0) to Γ. The least direct gap lies at Γ. Here k is in the reciprocal axes of the conventional cell."]}, "run_times": {"relaxation_and_ground_state": ["r²SCAN+rVV10 single point, 2 runs (8 atoms, spin-polarised): 16 s (36 k-points) and 17 s (45 k-points) on 4 vCPUs (Intel Xeon).", "r²SCAN+rVV10 relaxation, 3 runs (8 atoms): from 12 s (30 k-points, 4 steps) to 37 s (45 k-points, 9 steps) on 4 vCPUs (Intel Xeon), summing to 71 s.", "r²SCAN+rVV10 relaxation (8 atoms, 192 k-points, 2 steps): 9 s on 16 vCPUs (Intel Xeon).", "r²SCAN+rVV10 single point with band energies (8 atoms, 45 k-points, bands at 100 k-points): 4 s on 16 vCPUs (AMD EPYC).", "r²SCAN+rVV10 single point with band energies (8 atoms, 45 k-points, bands at 56 k-points): 14 s on 4 vCPUs (Intel Xeon).", "Together these used 11 vCPU-minutes."]}}